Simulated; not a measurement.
{"formula": "Ge5F12", "space_group": "P2_1/c", "property": "phonon spectrum", "method": {"name": "harmonic phonons by finite displacements in r²SCAN+rVV10", "program": "The DFT code for the forces and phonopy 4.13 for the interpolation, with our own scripts for the force constants and sums", "known_error": "In our tests of r²SCAN on insulators without moments, the highest optical frequency at Γ, without any longitudinal shift, was typically 1.3% from the measured one (91 crystals) and the entropy at 298 K 1.2% (62), with nine in ten within about 6 and 4%, but one soft polar mode was 30% too low."}, "notes": ["The force constants are from frozen waves at 8 distinct wavevectors, on a superlattice that is at least 15 Å across.", "The LO–TO splitting is from Born charges and ε∞ found by perturbation theory with r²SCAN.", "The optical frequencies at Γ are without the shift of the longitudinal modes.", "The sums over the modes are given whether or not the crystal survives to each temperature, and leave out anharmonicity and thermal expansion.", "An instability between the calculated wavevectors could be missed, as could a weak one to a uniform strain.", "The Debye temperature is that of a Debye spectrum with the same mean frequency, and can lie far from the usual one, which rests on the sound waves.", "The dispersion's lines are in the reciprocal axes of the conventional cell, and run from Γ up to the wave that doubles the primitive cell. A point with * is interpolated, which is least sure for the lowest branches, and can make a real mode imaginary. At ζ = 0 the longitudinal modes have their shift for that direction. Only the lowest and the highest modes are listed, and … stands for the rest.", "Wavevectors q are in the reciprocal axes of the conventional cell.", "The remaining notes are on the crystal's structure and ground state.", "The gap of a halide in r²SCAN+rVV10 is typically 25 to 35% too narrow, by our tests."], "caution": "The crystal's structure or ground state is in some doubt; see the notes after the results.", "values": {"has_imaginary_modes": false, "highest_frequency_cm-1": 692, "optical_frequencies_at_gamma_cm-1": [48, 50, 50, 53, 55, 64, 66, 66, 68, 74, 75, 76, 80, 88, 91, 95, 96, 100, 101, 106, 108, 111, 115, 116, 123, 123, 126, 133, 133, 136, 138, 141, 143, 145, 148, 151, 161, 165, 167, 175, 177, 178, 187, 191, 193, 193, 198, 212, 212, 216, 219, 224, 233, 236, 238, 239, 258, 266, 280, 297, 297, 299, 304, 306, 306, 318, 325, 325, 326, 332, 334, 348, 355, 358, 361, 366, 372, 384, 412, 442, 445, 479, 485, 489, 497, 498, 506, 511, 514, 536, 545, 564, 574, 575, 579, 631, 632, 678, 679], "highest_longitudinal_frequency_at_gamma_cm-1": 692, "frequencies_at_zone_boundary_cm-1": {"q = (1/2, 1/2, 0)": [32, 32, 44, 44, 55, 55, 57, 57, 60, 60, 67, 67, 73, 73, 78, 78, 89, 89, 95, 95, 99, 99, 108, 108, 113, 113, 118, 118, 125, 125, 128, 128, 136, 136, 148, 148, 149, 149, 155, 155, 170, 170, 172, 172, 185, 185, 198, 198, 208, 208, 212, 212, 218, 218, 226, 226, 253, 253, 256, 256, 264, 264, 300, 300, 304, 304, 314, 314, 318, 318, 326, 326, 336, 336, 346, 346, 362, 362, 377, 377, 416, 416, 450, 450, 475, 475, 496, 496, 514, 514, 527, 527, 543, 543, 553, 553, 594, 594, 632, 632, 681, 681], "q = (1/2, 0, 1/2)": [33, 33, 45, 45, 47, 47, 54, 54, 65, 65, 72, 72, 81, 81, 85, 85, 89, 89, 97, 97, 102, 102, 106, 106, 113, 113, 118, 118, 120, 120, 131, 131, 139, 139, 141, 141, 143, 143, 156, 156, 171, 171, 179, 179, 188, 188, 197, 197, 203, 203, 214, 214, 219, 219, 225, 225, 239, 239, 251, 251, 262, 262, 297, 297, 306, 306, 316, 316, 321, 321, 328, 328, 340, 340, 352, 352, 360, 360, 376, 376, 395, 395, 458, 458, 477, 477, 493, 493, 506, 506, 525, 525, 540, 540, 566, 566, 599, 599, 631, 631, 683, 683], "q = (1/2, 0, 0)": [35, 36, 38, 44, 45, 48, 51, 56, 56, 60, 63, 72, 75, 78, 82, 85, 92, 95, 96, 96, 102, 102, 107, 114, 115, 115, 119, 121, 123, 124, 132, 133, 134, 134, 141, 144, 147, 149, 156, 161, 161, 170, 177, 177, 184, 188, 199, 200, 201, 208, 209, 216, 217, 219, 223, 229, 233, 245, 254, 262, 273, 275, 294, 301, 303, 306, 311, 319, 322, 326, 326, 326, 336, 345, 346, 346, 357, 368, 371, 372, 378, 409, 446, 448, 478, 481, 488, 500, 514, 519, 528, 532, 540, 540, 549, 568, 584, 617, 631, 632, 679, 680], "q = (0, 1/2, 0)": [35, 35, 41, 41, 55, 55, 59, 59, 63, 63, 68, 68, 70, 70, 79, 79, 81, 81, 95, 95, 96, 96, 107, 107, 113, 113, 116, 116, 123, 123, 131, 131, 141, 141, 149, 149, 152, 152, 161, 161, 162, 162, 176, 176, 183, 183, 191, 191, 200, 200, 215, 215, 216, 216, 227, 227, 240, 240, 258, 258, 272, 272, 297, 297, 301, 301, 315, 315, 321, 321, 326, 326, 337, 337, 346, 346, 361, 361, 383, 383, 431, 431, 449, 449, 485, 485, 490, 490, 503, 503, 515, 515, 546, 546, 562, 562, 587, 587, 632, 632, 683, 683], "q = (0, 0, 1/2)": [35, 35, 40, 40, 46, 46, 52, 52, 64, 64, 70, 70, 71, 71, 84, 84, 89, 89, 91, 91, 98, 98, 106, 106, 118, 118, 124, 124, 130, 130, 134, 134, 138, 138, 142, 142, 147, 147, 160, 160, 168, 168, 174, 174, 183, 183, 195, 195, 208, 208, 215, 215, 217, 217, 223, 223, 239, 239, 245, 245, 268, 268, 296, 296, 304, 304, 310, 310, 323, 323, 325, 325, 340, 340, 355, 355, 366, 366, 376, 376, 400, 400, 446, 446, 481, 481, 493, 493, 504, 504, 519, 519, 559, 559, 574, 574, 580, 580, 631, 631, 686, 686], "q = (1/2, 1/2, 1/2)": [36, 36, 41, 41, 46, 46, 58, 58, 62, 62, 73, 73, 74, 74, 85, 85, 88, 88, 97, 97, 101, 101, 103, 103, 103, 103, 119, 119, 124, 124, 136, 136, 138, 138, 142, 142, 147, 147, 156, 156, 168, 168, 182, 182, 183, 183, 202, 202, 203, 203, 212, 212, 218, 218, 228, 228, 246, 246, 253, 253, 253, 253, 299, 299, 308, 308, 310, 310, 319, 319, 327, 327, 342, 342, 342, 342, 362, 362, 388, 388, 408, 408, 460, 460, 476, 476, 498, 498, 504, 504, 521, 521, 544, 544, 556, 556, 596, 596, 632, 632, 684, 684], "q = (0, 1/2, 1/2)": [37, 37, 50, 50, 52, 52, 58, 58, 63, 63, 68, 68, 71, 71, 74, 74, 85, 85, 91, 91, 95, 95, 105, 105, 112, 112, 122, 122, 127, 127, 130, 130, 138, 138, 150, 150, 153, 153, 159, 159, 159, 159, 180, 180, 184, 184, 198, 198, 203, 203, 215, 215, 216, 216, 225, 225, 240, 240, 249, 249, 267, 267, 295, 295, 307, 307, 309, 309, 320, 320, 326, 326, 343, 343, 344, 344, 361, 361, 398, 398, 409, 409, 448, 448, 482, 482, 491, 491, 507, 507, 519, 519, 554, 554, 562, 562, 586, 586, 631, 631, 685, 685]}, "dispersion_cm-1": {"(ζ, 0, 0)": {"ζ = 0": [0, 0, 0, 48, 49, 50, 53, 55, 64, 66, 68, 73, 74, 76, 80, 88, 91, "…", 617, 631, 632, 679, 680], "ζ = 1/4*": [18, 22, 35, 44, 47, 50, 53, 57, 60, 62, 64, 71, 75, 76, 81, "…", 617, 631, 632, 679, 680], "ζ = 1/2": [35, 36, 38, 44, 45, 48, 51, 56, 56, 60, 63, 72, 75, 78, 82, "…", 617, 631, 632, 679, 680]}, "(0, ζ, 0)": {"ζ = 0": [0, 0, 0, 49, 50, 52, 53, 58, 65, 66, 68, 70, 74, 75, 76, 80, 88, "…", 595, 631, 632, 678, 687], "ζ = 1/4*": [19, 23, 34, 48, 49, 52, 54, 55, 64, 67, 68, 69, 72, 74, 76, "…", 593, 631, 632, 679, 686], "ζ = 1/2": [35, 35, 41, 41, 55, 55, 59, 59, 63, 63, 68, 68, 70, 70, 79, 79, 81, 81, 95, 95, 96, 96, 107, 107, 113, 113, 116, 116, 123, 123, "…", 546, 546, 562, 562, 587, 587, 632, 632, 683, 683]}, "(0, 0, ζ)": {"ζ = 0": [0, 0, 0, 48, 49, 50, 53, 55, 64, 66, 68, 68, 74, 76, 78, 80, 90, "…", 581, 631, 632, 679, 692], "ζ = 1/4*": [19, 21, 28, 44, 48, 49, 55, 58, 61, 67, 67, 71, 71, 73, 78, "…", 582, 631, 632, 681, 690], "ζ = 1/2": [35, 35, 40, 40, 46, 46, 52, 52, 64, 64, 70, 70, 71, 71, 84, 84, 89, 89, 91, 91, 98, 98, 106, 106, 118, 118, 124, 124, 130, 130, "…", 559, 559, 574, 574, 580, 580, 631, 631, 686, 686]}}, "density_of_states": {"bin_width_cm-1": 40, "percent_of_modes": [2, 12, 12, 12, 8, 8, 5, 7, 7, 4, 1, 3, 5, 4, 3, 2, 0, 2]}, "mean_frequency_cm-1": 258, "mean_frequency_by_element_cm-1": {"Ge": 186, "F": 288}, "debye_temperature_of_the_mean_frequency_K": 495, "widest_gap_cm-1": 46, "branch_groups": [{"branches": 62, "range_cm-1": [0, 280], "kinetic_energy_percent": {"F": 63, "Ge": 37}}, {"branches": 22, "range_cm-1": [294, 460], "kinetic_energy_percent": {"F": 83, "Ge": 17}}, {"branches": 14, "range_cm-1": [475, 619], "kinetic_energy_percent": {"F": 81, "Ge": 19}}, {"branches": 2, "range_cm-1": [631, 632], "kinetic_energy_percent": {"F": 100}}, {"branches": 2, "range_cm-1": [678, 692], "kinetic_energy_percent": {"F": 70, "Ge": 30}}], "zero_point_energy_meV_per_atom": 47.9, "vibrational_free_energy_meV_per_atom": {"50 K": 47, "100 K": 44, "200 K": 28, "298 K": 3, "600 K": -112, "1000 K": -323}, "vibrational_entropy_J_per_K_mol_atoms": {"50 K": 3.6, "100 K": 9.7, "200 K": 20.2, "298 K": 28.2, "600 K": 44.1, "1000 K": 56.5}, "isochoric_heat_capacity_J_per_K_mol_atoms": {"50 K": 6.0, "100 K": 11.9, "200 K": 18.4, "298 K": 21.3, "600 K": 23.9, "1000 K": 24.5}, "isochoric_specific_heat_at_298_K_J_per_g_K": 0.611, "mean_on_site_force_constant_N_per_m": {"Ge": 262, "F": 125}, "rms_displacement_along_one_axis_at_298_K_Å": {"Ge": 0.133, "F": 0.152}, "rms_displacement_along_one_axis_at_0_K_Å": {"Ge": 0.049, "F": 0.071}, "rms_displacement_by_axis_at_298_K_Å": {"Ge": {"a": 0.129, "b": 0.131, "c": 0.139}, "F": {"a": 0.147, "b": 0.149, "c": 0.161}}}, "structure": {"cell": {"a": 8.325, "b": 7.559, "c": 7.678, "beta": 93.79}, "sites": [["Ge", "2a", 0, 0, 0], ["Ge", "4e", 0.2014, 0.0624, 0.62], ["Ge", "4e", 0.3981, 0.6368, 0.6718], ["F", "4e", 0.0471, 0.1343, 0.1836], ["F", "4e", 0.1394, 0.6661, 0.5887], ["F", "4e", 0.1654, 0.1035, 0.8895], ["F", "4e", 0.3347, 0.5617, 0.8809], ["F", "4e", 0.3482, 0.6204, 0.2339], ["F", "4e", 0.3744, 0.2113, 0.6608]], "relaxed_in": "r²SCAN+rVV10", "starting_structure": "a measured one from the Crystallography Open Database"}, "ground_state": {"method": "r²SCAN+rVV10", "program": "dft", "energy_above_hull_meV_per_atom": 6, "magnetic_order": "none"}, "notes_on_the_results": {"notes": ["The zone's boundary is listed only where a wave doubles the cell. The softest mode there has 73% of its kinetic energy on Ge and 27% on F.", "The remaining notes are on the crystal's structure and ground state.", "Its volume ends 6% smaller than in the measured structure from which it began, which is beyond the usual error."]}, "run_times": {"this_property": ["r²SCAN+rVV10 single point, 241 runs: from 14 s (34 atoms, 32 k-points) to 53 s (68 atoms, 16 k-points) on 16 vCPUs, summing to 2.0 h.", "r²SCAN DFPT permittivity and Born charges with their ground state (34 atoms, 3×3×3 k-mesh, further k-points of its own for the field's response): 26 s on 16 vCPUs (AMD EPYC).", "phonopy, phonon spectrum and thermal properties from given force constants (34 atoms): 9 s on 4 vCPUs (AMD EPYC).", "phonopy, phonon density of states from given force constants (34 atoms): 4 s on 4 vCPUs (AMD EPYC).", "phonopy, phonon dispersion from given force constants (34 atoms): 2 s on 4 vCPUs (AMD EPYC).", "Together these used 32 vCPU-hours."]}}